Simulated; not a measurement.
{"formula": "NaSCN", "space_group": "Pnma", "property": "relaxed structure and formation energy", "method": {"name": "r²SCAN", "program": "dft", "known_error": "On compounds other than oxides and halides in our tests, it missed measured formation enthalpies by 0.06 eV per atom and volumes by 1.6% on average. Its competing phases and elements may have used any of our builds. Put on one zero, their energies agreed within 0.13 meV per atom in nine of ten, but about one magnetic run in fifty ended in another state."}, "notes": ["A learned potential took the relaxation's first steps, and DFT finished it. No distortion of lower symmetry was looked for, except any that an order of spins or orbitals brings, so the crystal may be unstable against one.", "The hull is built from a list of measured and predicted phases of these elements, in the same method. Most of those were relaxed by a learned potential and then loosely by DFT, which in a few left the potential's cell as it was.", "The gap in r²SCAN is typically 20 to 30% too narrow, by our tests."], "caution": "Some of these results are doubtful; see the notes after them.", "values": {"formation_energy_eV_per_atom": -0.447, "energy_above_hull_meV_per_atom": 60, "cohesive_energy_eV_per_atom": 4.56, "band_gap_eV": 4.58, "gap_is_direct": false, "least_direct_gap_eV": 4.69, "density_g_per_cm3": 1.79, "volume_Å3_per_atom": 18.82, "magnetic_order": "none", "dimensions_of_bonding": 3, "is_polar": false, "nearest_neighbours_Å": {"C–N": 1.18, "C–S": 1.63, "Na–N": 2.42}, "neighbours": {"Na": "3 N (1 at 2.42 and 2 at 2.54 Å) and 3 S (2 at 2.93 and 1 at 2.96 Å) [NaN₃S₃ octahedron, angles 82 to 105°]", "C": "1 N at 1.18 Å and 1 S at 1.63 Å (N–C–S 179°)", "N": "1 C at 1.18 Å and 3 Na (1 at 2.42 and 2 at 2.54 Å)", "S": "1 C at 1.63 Å and 3 Na (2 at 2.93 and 1 at 2.96 Å)"}, "shortest_distances_of_other_pairs_Å": {"Na–C": 3.17, "Na–Na": 3.51}, "lowest_mixture_of_other_formulas": [{"formula": "Na2S2", "space_group": "P6_3/mmc", "share_of_atoms": 0.5, "formation_energy_eV_per_atom": -1.007, "structure_is_from": "the Materials Project"}, {"formula": "N2", "space_group": "Pa-3", "share_of_atoms": 0.25, "formation_energy_eV_per_atom": -0.016, "structure_is_from": "the Materials Project"}, {"formula": "C", "share_of_atoms": 0.25}], "energy_above_that_mixture_meV_per_atom": 60}, "measured": ["Measured at an unlisted temperature: a = 13.380 Å, b = 4.090 Å and c = 5.660 Å (Acta Crystallographica B 31, 2933, 1975; COD 2106742). The relaxed volume is 2.8% smaller. In the measured cell, the relaxed fractional coordinates put every atom within 0.06 Å of its measured place.", "Measured: density 1.73 g/cm³ (rhombic, 293 K).", "Measured: density 1.7 g/cm³.", "Measured: formation enthalpy -175 kJ/mol (298 K).", "Measured: formation enthalpy -39.94 kcal/mol (298 K).", "Measured: formation enthalpy -41.73 kcal/mol (thiocyanate, 298 K).", "Measured: volume 19.36 Å³/atom (diffraction)."], "structure": {"cell": {"a": 13.343, "b": 4.019, "c": 5.614}, "sites": [["Na", "4c", 0.1047, 0.25, 0.0597], ["C", "4c", 0.3844, 0.25, 0.1244], ["N", "4c", 0.4338, 0.25, 0.2985], ["S", "4c", 0.3145, 0.25, 0.8867]], "relaxed_in": "r²SCAN", "before_relaxation": {"source": "a measured one from the Crystallography Open Database", "space_group": "Pnma", "cell": {"a": 13.38, "b": 4.09, "c": 5.66}, "sites": [["Na", "4c", 0.1081, 0.25, 0.0663], ["C", "4c", 0.3873, 0.25, 0.1242], ["N", "4c", 0.4373, 0.25, 0.2934], ["S", "4c", 0.3144, 0.25, 0.8863]]}}, "notes_on_the_results": {"notes": ["Through its 3 N and 3 S, Na shares edges with 4 Na, and corners with 4 Na (Na–S–Na 124°). That count leaves out C.", "The formation energy is relative to bcc Na, graphite, N₂ molecules and orthorhombic S₈.", "Learned potentials relaxed some other structures of this formula and put them higher, and DFT didn't calculate them, so one may still be lower.", "The relaxed crystal is itself among the listed phases, one from the Materials Project, and the Materials Project or the COD lists a sample in its space group.", "No moments survive from a start with parallel spins.", "The band gap is indirect, from Γ to a point near k = (0.08, 0, 0.47). The least direct gap lies at a point near k = (0, 0, 0.43). Here k is in the reciprocal axes of the conventional cell."]}, "run_times": {"relaxation_and_ground_state": ["r²SCAN single point, 2 runs (16 atoms): 10 s (32 k-points, spin-polarised) and 12 s (140 k-points) on 4 vCPUs.", "r²SCAN relaxation (16 atoms, 32 k-points, 5 steps): 8 s on 4 vCPUs (AMD EPYC 9R45).", "r²SCAN single point with band energies, 3 runs (16 atoms, 32 k-points): from 9 s (bands at 7 k-points) to 25 s (bands at 58 k-points) on 4 vCPUs (Intel Xeon), summing to 44 s.", "Together these used 4.9 vCPU-minutes."]}}